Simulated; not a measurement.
{"material": "perovskite SrTiO₃ with 1 Sc for Ti and 1 Ta for Ti in 4 formula units, in the lowest arrangement found, stress-free", "wanted": "its permittivity, soft modes and gap, as a capacitor's dielectric", "series": ["perovskite SrTiO₃ with n times 1 Sc for Ti and 1 Ta for Ti, in the lowest arrangement found, stress-free: the share changes", "perovskite SrTiO₃ with 1 M for Ti and 1 Ta for Ti in 4 formula units, in the lowest arrangement found, stress-free: M changes", "perovskite SrTiO₃ with 1 Sc for Ti and 1 M for Ti in 4 formula units, in the lowest arrangement found, stress-free: M changes", "perovskite SrTiO₃ with 1 Sc for Ti in 4 formula units, made neutral, in the lowest arrangement found, stress-free: what makes it neutral changes"], "method": "Plane-wave PAW DFT in VASP 6.6.1 (a patched build, r10), at 0 K and without spin, in a neutral periodic cell, Sr₄Ti₂ScTaO₁₂. It has a cutoff of 600 eV, mostly the GW potentials, a correction for Pulay stress, and 16 k-points, moved a quarter of a step off Γ. The learned potential PET-MAD relaxed all 3 distinct arrangements of the added and missing atoms. It then searched for distortions from 40 shaken starts, and PBEsol relaxed its lowest 3 minima and went on from the lowest. As the cell repeats, its added Sc and Ta atoms form endless sheets of sites under 4 Å apart. Each functional relaxed the atoms and the lattice itself, and went on downhill wherever a vibration at Γ was unstable, alone or with a strain, whose stiffness was taken from the learned potential. So only distortions with this cell's period were tried. Force constants are by central differences: along all 57 directions in PBEsol, and along the soft and polar ones (15 in r²SCAN+rVV10 and 17 in the LDA) in the others, with PBEsol's between the rest. Optical permittivities and Born charges are by perturbation theory, which VASP doesn't have for meta-GGAs. So each permittivity that is labelled r²SCAN+rVV10 has that functional's structure and forces, but PBEsol's optical part and Born charges on that structure. For fields of 1 MV/cm, the atoms are relaxed at fixed strain under the field's forces on their zero-field Born charges, with the symmetry that the field leaves. Gaps are on a finer mesh through Γ. A hybrid's is for the r²SCAN+rVV10 structure, as PBEsol's gap there plus the hybrid's change from it on a coarse mesh. The dielectric-dependent hybrid is PBE0 with its share of exact exchange set to 1 over PBEsol's mean optical permittivity there.", "definitions": "Permittivities are relative and at fixed strain, for one domain with classical ions at 0 K, and have no part from moving walls, hopping defects or carriers. a, b and c are the conventional axes of the ideal perovskite structure, as this cell deforms them. Where it shears them, values along a, b and c are along the three perpendicular directions that lie nearest to them. A mean is a third of the trace. A numerical range is for every force constant being 0.1 eV/Å² stiffer or softer, and a permittivity is given as over a value where a direction that carries a dipole is too flat to resolve. The permittivity between two fields is the change in electric displacement over the change in field, each applied to the relaxed cell. An axis's soft mode is the lowest transverse vibration that gives at least a tenth of the ions' permittivity along it, or else the one that gives most. Where several give about a tenth, a slight change in the forces can change which that is. A negative frequency is an imaginary one. A polar distortion is one that allows a polarisation which the ions on their ideal sites wouldn't, and may be only a dopant's off-centring. Shifts are from the nearest ideal sites, less the anions' mean shift. Their polarisation has no part from the electrons, and includes that of the atoms that move around a dopant or vacancy, which isn't ferroelectricity. Space groups hold within 0.012 Å, and coordinations are Hoppe's effective ones. A cell's framework is the bonds of the cations on Ti's sites, up to 1.3 times each one's mean length. The cell counts as its phase while it keeps most of the ideal framework's bonds, gains few others, and keeps roughly its shape, so it may be tilted, distorted, or rebuilt around a dopant.", "known_errors": ["Against measurements, where the first method is judged by marks that were set beforehand. In these checks alone, a cell with any polar distortion counts as having a 1/ε of 0, since none of the measured crystals is ferroelectric.", "1/ε of titanates and KTaO₃ at room temperature, in r²SCAN+rVV10, PBEsol and the LDA: 5 values are off by a mean 46%, 61% and 32%, or with signs −43%, −61% and −12% (mark 20%). That misses. Scored again afterwards, with each polar cell's own permittivity: 5 values are off by a mean 36%, 42% and 32%, or with signs −33%, −41% and −12%.", "1/ε of rutile, titanates and BaZrO₃ under 50 K, in r²SCAN+rVV10, PBEsol and the LDA: 6 values are off by a mean 32%, 49% and 31%, or with signs −27%, −49% and −2.7% (mark 20%). That misses.", "1/ε between undoped oxides or their axes, in r²SCAN+rVV10, PBEsol and the LDA: 20 changes are off by 23%, 24% and 26% of their mean size (mark 50%); the sign is right in 20, 20 and 20 of 20 (mark 80%). That passes. Scored again afterwards, with each polar cell's own permittivity: 20 changes are off by 24%, 26% and 26% of their mean size; the sign is right in 20, 19 and 20 of 20.", "1/ε with doping or alloying, in rutile, perovskites and MgO, where Al in rutile has only a sign, in r²SCAN+rVV10, PBEsol and the LDA: 7 changes are off by 132%, 122% and 136% of their mean size (mark 50%); the sign is right in 8, 5 and 7 of 10 (mark 80%). That misses. Scored again afterwards, with each polar cell's own permittivity: 7 changes are off by 62%, 72% and 63% of their mean size; the sign is right in 8, 6 and 7 of 10.", "Whether a crystal, alloy or strained film is ferroelectric when cold, in r²SCAN+rVV10, PBEsol and the LDA: it's right in 17, 15 and 17 of 19 (mark 80%). That passes.", "SrTiO₃'s permittivity between ±1 MV/cm at room temperature, from a fit that is probably extrapolated, and which of two directions in rutile a field lowers more, in r²SCAN+rVV10, PBEsol and the LDA: 1 value is off by 39%, 54% and 17%, or with signs 39%, 54% and 17% (mark 30%); the sign is right in 1, 1 and 1 of 1 (mark 100%). That misses.", "Undoped oxides' soft modes at room temperature, in r²SCAN+rVV10, PBEsol and the LDA: 11 values are off by a mean 17%, 27% and 15%, or with signs −14%, −27% and −9% (mark 15%). That misses.", "Undoped oxides' lattice constants at room temperature, in r²SCAN+rVV10, PBEsol and the LDA: 12 values are off by a mean 0.2%, 0.3% and 1.2%, or with signs −0.2%, −0.3% and −1.2% (mark 0.5%). That passes.", "Undoped oxides' optical permittivity, which for the first method is PBEsol's on its structure, in r²SCAN+rVV10, PBEsol and the LDA: 7 values are off by a mean 15%, 16% and 15%, or with signs 15%, 16% and 15% (mark 10%). That misses.", "Undoped oxides' gaps, mostly optical ones, in HSE06, the dielectric-dependent hybrid, r²SCAN+rVV10, PBEsol and the LDA: 18 values are off by a mean 8%, 6%, 29%, 42% and 40%, or with signs −2.6%, 3.0%, −29%, −42% and −40% (mark 10%); 11 changes are off by 38%, 20%, 38%, 48% and 43% of their mean size (mark 50%); the sign is right in 10, 11, 10, 9 and 10 of 11 (mark 80%). That passes.", "Undoped SrTiO₃ is slightly ferroelectric here in r²SCAN+rVV10 and PBEsol, but not in the LDA, so a change that undoes this can raise its permittivity. The real crystal isn't polar even when cold, because of its ions' quantum motion, which is left out here.", "A ferroelectric cell's permittivity is that of one frozen domain. So a dopant or strain that makes it more polar can lower it here, and yet raise it at room temperature, by bringing the Curie point nearer. No such permittivity has a check against measurements.", "A finer k-mesh moved a soft mode's force constant by up to 0.1 eV/Å² in rutile, anatase and SrTiO₃, which is about 3% of a permittivity of 100, and 30% of one of 1,000. Equivalent axes can differ by as much. Four cases were repeated whole on finer meshes, which moved their gaps by under 1%.", "In the first 63 repeats in Quantum ESPRESSO, with other potentials, PBEsol's 1/ε differed by a median 3%. Soft crystals differed more: KTaO₃'s permittivity was about 330 here and 2,500 there, and BaO's 109 and 75.", "A doped cell is one arrangement, and not an average over them. So the arrangement, and the cell's shape, can decide the sign of a change, and of a trend with the share.", "The learned potential slightly favours polar forms. Of the first 135 cells that were searched again from another seed, two ended lower, by 1 and 4 meV per formula unit. "], "doubts": ["Some of these results are doubtful; see the notes after them."], "static_permittivity_along_a_b_c": {"r²SCAN+rVV10": [97.5, 97.4, 70.1], "PBEsol": [70.8, 84.0, 76.7], "LDA": [211, 307, 68.2]}, "mean_static_permittivity": {"r²SCAN+rVV10": 88.3, "PBEsol": 77.2}, "principal_static_permittivities": {"r²SCAN+rVV10": [68.2, 77.9, 119], "PBEsol": [61.3, 79.4, 90.9], "LDA": [64.7, 212, 311]}, "optical_permittivity_along_a_b_c": {"PBEsol on the r²SCAN+rVV10 structure": [5.34, 5.34, 5.42], "PBEsol": [5.29, 5.3, 5.39], "LDA": [5.44, 5.46, 5.47]}, "along b (the most polarisable axis in PBEsol)": {"static_permittivity's_numerical_range": {"r²SCAN+rVV10": [90.3, 107], "PBEsol": [74.2, "no upper bound"], "LDA": [242, "no upper bound"]}, "permittivity_between_fields_of_±1_MV_per_cm": {"r²SCAN+rVV10": 161, "PBEsol": 180, "LDA": 150}, "polarisation_gained_in_each_field_uC_per_cm2": {"r²SCAN+rVV10": [22.71, 5.67], "PBEsol": [26.36, 5.37], "LDA": [17.54, 8.85]}, "energy_stored_in_each_field_J_per_cm3": {"r²SCAN+rVV10": [2.76, 2.57], "PBEsol": [3.58, 2.47], "LDA": [3.43, 3.46]}}, "soft_mode_along_a_b_c_per_cm": {"r²SCAN+rVV10": [89, 89, 113], "PBEsol": [113, 31, 110], "LDA": [73, 33, 117]}, "its_share_of_the_ions'_permittivity": {"r²SCAN+rVV10": [0.18, 0.19, 0.23], "PBEsol": [0.11, 0.15, 0.33], "LDA": [0.75, 0.21, 0.35]}, "the_cell's_lowest_and_highest_optical_vibration_per_cm": {"PBEsol": [31, 837]}, "gap_eV": {"r²SCAN+rVV10": 2.66, "PBEsol": 2.37, "LDA": 2.14, "HSE06": 3.8, "dielectric-dependent hybrid": 3.96}, "dielectric-dependent_hybrid's_share_of_exact_exchange": 0.186, "space_group": {"r²SCAN+rVV10": "P1, with a polar distortion", "PBEsol": "P1, with a polar distortion", "LDA": "P1, with a polar distortion"}, "a_b_c_A": {"r²SCAN+rVV10": [3.948, 3.948, 3.983], "PBEsol": [3.945, 3.95, 3.97], "LDA": [3.898, 3.904, 3.944]}, "angles_deg": {"r²SCAN+rVV10": [89.9, 89.9, 90.0], "PBEsol": [89.9, 89.9, 90.0], "LDA": [89.8, 89.9, 90.0]}, "volume_per_formula_unit_A3": {"r²SCAN+rVV10": 62.08, "PBEsol": 61.85, "LDA": 60.03}, "mean_polar_shift_of_Ti_along_a_b_c_A": {"r²SCAN+rVV10": [-0.061, -0.062, 0.002], "PBEsol": [-0.075, -0.075, 0.007], "LDA": [-0.036, -0.03, 0.002]}, "polarisation_of_the_ions'_shifts_by_formal_charges_uC_per_cm2": {"r²SCAN+rVV10": 7.9, "PBEsol": 10.1}, "mean_angle_at_the_anions_that_join_octahedra_deg": {"r²SCAN+rVV10": 168.0, "PBEsol": 165.8, "LDA": 166.0}, "what_explains_them_in_r²SCAN+rVV10": {"by_element": {"Sr": {"mean_bond_A": 2.734, "shortest_bond_A": 2.554, "coordination": 10.5, "largest_shift_A": 0.1, "mean_PBEsol_born_charge_along_a_b_c_e": [2.51, 2.51, 2.62]}, "Ti": {"mean_bond_A": 1.953, "shortest_bond_A": 1.889, "coordination": 5.8, "largest_shift_A": 0.09, "mean_PBEsol_born_charge_along_a_b_c_e": [6.69, 6.69, 6.3]}, "Sc": {"mean_bond_A": 2.076, "shortest_bond_A": 2.07, "coordination": 6.0, "largest_shift_A": 0.02, "mean_PBEsol_born_charge_along_a_b_c_e": [4.75, 4.75, 5.25]}, "Ta": {"mean_bond_A": 1.977, "shortest_bond_A": 1.959, "coordination": 6.0, "largest_shift_A": 0.02, "mean_PBEsol_born_charge_along_a_b_c_e": [6.92, 6.92, 7.84]}, "O": {"largest_shift_A": 0.44, "mean_PBEsol_born_charge_along_a_b_c_e": [-2.92, -2.92, -3.01]}}, "framework's_bonds": {"ideal": 24, "lost": 0, "new": 0}, "valence_edge": {"over_the_mean_potential_at_the_oxygen_cores_eV": 121.96, "elements'_shares": {"O": 0.97}}, "conduction_edge": {"over_the_mean_potential_at_the_oxygen_cores_eV": 124.62, "elements'_shares": {"Ti": 0.92, "O": 0.06}}}, "changes": {"from": "perovskite SrTiO₃, stress-free", "1000 over the mean static permittivity": {"r²SCAN+rVV10": 9.8, "PBEsol": 9.9, "LDA": 3.6, "methods_agree_on_the_sign": "yes"}, "the permittivity between fields of ±1 MV/cm along the most polarisable axis": {"r²SCAN+rVV10": -78.0, "PBEsol": -87.0, "LDA": -45.0, "methods_agree_on_the_sign": "yes"}, "the gap, in eV": {"r²SCAN+rVV10": 0.28, "PBEsol": 0.25, "LDA": 0.16, "HSE06": 0.31, "dielectric-dependent hybrid": 0.54, "methods_agree_on_the_sign": "yes"}}, "r²SCAN+rVV10_structure": {"cell_A": [[3.948, 3.949, 0.005], [3.947, -3.947, 0.001], [-0.006, -0.004, -7.967]], "fractional_positions": {"Sr": "0.9951 0.0020 0.5102; 0.9980 0.9982 0.9894; 0.4931 0.4991 0.5100; 0.4957 0.5009 0.9894", "Ti": "0.9869 0.5008 0.7500; 0.4890 0.9995 0.7497", "Sc": "0.9996 0.4998 0.2500", "Ta": "0.5000 0.9999 0.2498", "O": "0.0062 0.4876 0.5107; 0.0078 0.5123 0.9894; 0.2459 0.2347 0.7551; 0.5052 0.0120 0.5020; 0.3113 0.2957 0.2449; 0.5011 0.9881 0.9982; 0.2691 0.7425 0.7439; 0.2046 0.8107 0.2563; 0.7406 0.2606 0.7563; 0.7640 0.7633 0.7451; 0.7970 0.1892 0.2442; 0.6899 0.7032 0.2553"}}, "notes_on_the_results": {"doubts": ["In PBEsol and the LDA a vibration that carries a dipole is so soft that the static permittivity along b (the most polarisable axis in PBEsol) is uncertain by more than 20%.", "The functionals differ more than twofold on the static permittivity along b (the most polarisable axis in PBEsol).", "The functionals differ more than twofold on the polarisation of its ions' shifts, so their static permittivities are for different states.", "In r²SCAN+rVV10, PBEsol and the LDA a field of 1 MV/cm seems to switch the cell to another polarisation or form, which may even lie slightly lower, so the permittivity between the fields includes that jump, and may not be reversible.", "In r²SCAN+rVV10, PBEsol and the LDA the cell is polar, so its permittivity may be a frozen ferroelectric's, and far from that at room temperature.", "In r²SCAN+rVV10 a vibration is so flat that the space group, and the directions of any tilts or polarisation, aren't settled."]}, "run_times": ["a search with the learned potential PET-MAD (20 atoms): 153 s on 16 vCPUs (AMD EPYC).", "PBEsol relaxation in VASP, 4 runs (20 atoms): 238 to 615 s each on 16 vCPUs (AMD EPYC, Intel Xeon).", "PBEsol forces on displaced atoms in VASP, 7 runs (20 atoms): 839 to 1,211 s each on 16 vCPUs (AMD EPYC).", "r²SCAN+rVV10 relaxation in VASP, 3 runs (20 atoms): 1,155 to 1,341 s each on 16 vCPUs (AMD EPYC).", "PBEsol permittivity and Born charges by perturbation theory in VASP, 2 runs (20 atoms): 642 to 704 s each on 16 vCPUs (AMD EPYC).", "r²SCAN+rVV10 forces on displaced atoms in VASP, 7 runs (20 atoms): 542 to 991 s each on 16 vCPUs (AMD EPYC, Intel Xeon).", "r²SCAN+rVV10 relaxation under constant forces in VASP, 5 runs (20 atoms): 1,069 to 1,663 s each on 16 vCPUs (AMD EPYC, Intel Xeon).", "r²SCAN+rVV10 levels on a fine mesh in VASP (20 atoms): 443 s on 16 vCPUs (AMD EPYC).", "PBEsol relaxation under constant forces in VASP, 2 runs (20 atoms): 377 to 1,149 s each on 16 vCPUs (AMD EPYC).", "PBEsol levels on a fine mesh in VASP, 2 runs (20 atoms): 184 to 191 s each on 16 vCPUs (AMD EPYC).", "LDA relaxation in VASP (20 atoms): 493 s on 16 vCPUs (AMD EPYC).", "LDA forces on displaced atoms in VASP, 3 runs (20 atoms): 607 to 795 s each on 16 vCPUs (AMD EPYC).", "LDA permittivity and Born charges by perturbation theory in VASP (20 atoms): 719 s on 16 vCPUs (AMD EPYC).", "LDA relaxation under constant forces in VASP, 2 runs (20 atoms): 386 to 775 s each on 16 vCPUs (AMD EPYC).", "LDA levels on a fine mesh in VASP (20 atoms): 165 s on 16 vCPUs (Intel Xeon).", "HSE06 single point in VASP (20 atoms): 517 s on 32 vCPUs (AMD EPYC).", "dielectric-dependent hybrid single point in VASP (20 atoms): 653 s on 32 vCPUs (AMD EPYC)."]}